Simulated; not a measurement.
{"material": "amorphous SiO₂/largely crystalline HfO₂ with an oxide layer of 75% Pa and 25% In", "family": "dipole layers between amorphous silica and largely crystalline hafnia", "design": {"dopant": "In", "codopant": "Pa", "share": 75}, "added_cations_1e14_per_cm2": {"In": 1.81, "Pa": 5.44}, "method": "Learned potentials made this structure. NEP89 quenched the two films, and PET-MAD relaxed them, and then, with every mass set to 25 u, melted the middle of the stack at 5000 K, held it at 3200 K for 4.5 ps, cooled it to 1400 K in 9 ps and then to 100 K, and relaxed it. r²SCAN at 500 eV (PAW, Γ point, dipole correction) then relaxed it for up to 12 steps, towards 0.12 eV/Å. Atoms tagged 0 stayed where the potentials put them, and those tagged 2 moved as one body. The undoped stacks' and crystalline oxides' values were calculated beforehand in the DFT code, with the same PAW files. A threshold shift is the vacuum step of a blank, which is the same stack with a layer of HfO₂, less this stack's.", "check_against_measurements": "This method missed its check: for six elements, differences between mean shifts were 0.32 V off, where 0.25 was allowed and predicting no change gives 0.44. That supports a large change's direction, and not its size. The other quantities are unchecked. No measured shift was compared for In. No measured shift was compared for Pa.", "limits": "There is no silicon channel, gate metal or fixed charge, and the layer was put at the interface by hand. The potentials have no explicit long-range electrostatics. PET-MAD's energies favour large dipoles more than r²SCAN's do, so it probably exaggerates differences between layers. The slab's free faces can set its gap. The melt's height is fixed by an assumed volume for each oxide, which the added thickness mostly repeats.", "note": "This is one small glass. Its step scatters from glass to glass by 0.6 to 1.2 V, depending on the layer, so only the mean of many is a prediction. A state's shares are as the DFT code divides it among the atoms, and another division would give other shares.", "zero_of_the_shifts": "The blank only adds HfO₂ to HfO₂, which should shift nothing, yet its vacuum step lies 0.26 ± 0.05 V from that of the stack with no layer, for an unknown cause. So the zero of these shifts is unsure by about that much, and those from the blank were mostly more negative than the measured ones. This layer's mean shift is negative from the blank and positive from the stack with no layer, so the calculation doesn't show which way it moves a threshold.", "threshold_shift_of_all_cells_V": {"mean": -0.176, "standard_error": 0.06, "cells": 127, "mean_from_the_stack_with_no_layer": 0.085}, "r2SCAN": {"vacuum_step_hafnia_less_silica_eV": -0.834, "slab_gap_eV": 2.605, "highest_filled_state_shares": {"O": 0.95, "Si": 0.0, "Hf": 0.05, "In": 0.0, "Pa": 0.0}, "lowest_empty_state_shares": {"O": 0.09, "Si": 0.0, "Hf": 0.0, "In": 0.0, "Pa": 0.91}, "threshold_shift_V": -0.164, "largest_force_left_eV_per_angstrom": 0.091, "dopants": {"In": {"effective_coordination_number": 5.53, "oxygen_bond_angstrom": 2.191, "share_of_its_oxygens_on_Si": 0.1, "share_of_its_oxygens_on_Hf": 0.9}, "Pa": {"effective_coordination_number": 5.03, "oxygen_bond_angstrom": 2.153, "share_of_its_oxygens_on_Si": 0.27, "share_of_its_oxygens_on_Hf": 0.67}}, "Si_O_Si_bridges": 41, "oxygens_on_one_Si": 14, "O_O_bonds": 0}, "structure_from_the_learned_potentials": {"cell_angstrom": [10.5, 10.5, 30.0], "elements": "O O Si Si Si Si O Si O O O Si O O O O O O O O Si Si Si Si O O O O O O O Si O O O O O O Si O Si O O O Si Si Si Si O O Si Si Si O O O Si O O O O O O Si Si Si O O O O O O Hf O O O Hf O Hf O O Hf Hf O Hf O O O O Hf O Hf Hf O O O O O O O O O O O O O O O O Hf O O Hf Hf O Hf O O O O Hf Hf Hf O Hf Hf Hf Hf O O O O O O Hf O O O O Hf Hf O O Hf In O O Pa O O O O O O In O O O Pa O Pa Pa O O Pa O O O Pa O", "tags": "01000011111001110101001001000010001001101101101111101111101100010011000011211122222122212221112211222121211111121222211212121221121122211211212111111111111111111111111111", "positions_angstrom": [[1.488, 1.186, 7.094], [4.039, 1.113, 10.578], [5.208, 3.607, 6.438], [2.001, 6.512, 8.659], [0.108, 1.765, 7.789], [2.524, 10.424, 6.868], [8.952, 2.978, 11.304], [6.021, 1.16, 14.78], [4.574, 5.217, 10.181], [0.199, 9.711, 19.457], [0.771, 8.398, 17.312], [10.142, 4.735, 8.088], [2.964, 9.984, 8.387], [9.622, 8.478, 10.577], [4.756, 9.24, 9.807], [5.262, 10.065, 12.263], [0.076, 7.246, 5.295], [7.009, 8.648, 10.894], [6.92, 10.474, 6.307], [1.34, 3.859, 13.272], [5.449, 0.636, 6.641], [6.545, 5.991, 6.58], [4.195, 4.938, 11.749], [3.738, 6.014, 6.303], [5.057, 3.62, 8.055], [6.728, 3.803, 9.978], [7.717, 6.801, 5.824], [5.443, 2.107, 5.961], [2.614, 6.814, 5.47], [1.752, 9.341, 5.936], [2.366, 7.229, 10.002], [5.653, 4.68, 9.118], [9.348, 0.839, 7.279], [1.266, 7.563, 7.663], [0.725, 3.276, 20.031], [9.539, 5.99, 7.268], [3.376, 6.123, 7.888], [4.351, 7.794, 11.782], [6.987, 5.829, 12.921], [9.103, 8.836, 6.41], [5.424, 8.87, 11.196], [0.046, 1.733, 9.445], [10.342, 3.314, 7.308], [3.818, 8.463, 18.742], [8.173, 4.205, 10.54], [9.23, 7.217, 6.224], [4.306, 0.859, 12.217], [1.99, 8.363, 16.212], [2.678, 6.895, 16.261], [9.132, 4.59, 9.328], [9.691, 1.536, 10.861], [4.172, 0.146, 9.266], [2.79, 7.362, 11.542], [7.944, 5.424, 11.605], [10.27, 6.552, 12.394], [7.108, 7.314, 13.505], [10.406, 8.118, 12.0], [7.96, 9.428, 8.504], [0.066, 1.192, 12.173], [8.552, 0.4, 10.597], [6.523, 4.466, 6.012], [3.907, 4.44, 5.875], [3.986, 0.092, 6.121], [8.288, 9.352, 10.126], [1.427, 7.761, 6.046], [8.323, 10.082, 7.077], [1.345, 8.776, 14.781], [2.886, 5.856, 12.139], [5.176, 6.732, 6.113], [1.083, 5.178, 8.699], [6.45, 5.825, 8.23], [5.37, 0.556, 8.26], [7.5, 0.951, 20.339], [10.09, 0.518, 15.785], [7.483, 4.251, 22.883], [5.126, 1.692, 13.443], [3.796, 5.301, 16.644], [9.21, 5.474, 21.026], [7.484, 8.032, 24.262], [0.488, 6.785, 22.681], [3.983, 4.256, 22.893], [5.734, 5.367, 23.166], [3.981, 8.034, 24.268], [6.07, 8.009, 20.133], [5.734, 0.123, 23.175], [0.483, 4.256, 22.892], [9.233, 1.486, 24.655], [1.915, 1.77, 15.336], [2.232, 1.49, 24.662], [3.983, 2.786, 24.286], [5.733, 1.488, 24.652], [9.706, 10.09, 17.673], [7.571, 6.763, 20.477], [3.666, 3.311, 20.082], [2.233, 9.183, 24.699], [2.233, 3.935, 24.705], [8.895, 8.71, 16.315], [4.954, 0.847, 15.985], [9.23, 3.931, 24.704], [0.486, 9.51, 22.882], [3.976, 1.537, 22.699], [5.66, 0.152, 21.035], [2.232, 6.74, 24.646], [0.54, 5.723, 18.858], [7.482, 1.533, 22.697], [3.951, 5.634, 18.748], [2.227, 0.706, 20.922], [8.89, 7.268, 18.81], [0.024, 5.938, 15.274], [7.288, 8.481, 15.182], [2.336, 5.764, 21.006], [3.971, 6.786, 22.682], [4.623, 9.711, 17.439], [0.485, 8.033, 24.267], [5.735, 9.179, 24.694], [2.233, 0.129, 23.18], [7.483, 9.506, 22.876], [5.489, 5.677, 15.746], [8.989, 8.127, 21.14], [3.981, 9.51, 22.882], [9.394, 4.221, 19.462], [0.483, 2.786, 24.287], [4.111, 1.388, 20.499], [9.234, 6.736, 24.634], [0.339, 1.221, 20.298], [9.233, 5.366, 23.166], [2.233, 5.373, 23.171], [5.521, 4.215, 19.489], [5.711, 5.583, 21.027], [5.736, 3.932, 24.705], [7.381, 5.02, 19.1], [2.228, 8.412, 20.941], [5.731, 6.739, 24.633], [0.485, 1.538, 22.7], [7.483, 2.784, 24.283], [0.238, 1.357, 18.195], [9.243, 0.307, 21.158], [9.232, 9.176, 24.692], [5.88, 8.56, 16.486], [2.902, 2.834, 13.761], [9.235, 0.123, 23.175], [2.279, 3.812, 17.44], [7.481, 6.779, 22.678], [2.151, 4.531, 19.448], [3.62, 2.222, 16.873], [6.829, 2.475, 15.304], [8.002, 0.11, 18.588], [0.33, 7.804, 20.531], [3.791, 3.43, 12.048], [5.266, 3.73, 17.501], [7.852, 6.344, 16.238], [9.736, 3.249, 14.846], [2.831, 0.872, 12.916], [9.3, 4.138, 17.381], [0.279, 2.622, 16.54], [6.064, 2.44, 20.105], [8.813, 2.465, 20.01], [1.579, 8.356, 12.042], [10.006, 4.737, 13.513], [9.821, 9.168, 13.092], [7.099, 4.392, 16.133], [9.833, 6.628, 17.074], [4.068, 0.933, 18.51], [5.492, 5.344, 12.629], [4.085, 7.407, 20.463], [6.946, 10.363, 14.563], [3.746, 3.76, 15.265], [2.99, 9.598, 16.438], [0.653, 0.105, 14.006], [7.714, 4.824, 13.993]]}, "structure_after_r2SCAN": {"cell_angstrom": [10.5, 10.5, 30.0], "elements": "O O Si Si Si Si O Si O O O Si O O O O O O O O Si Si Si Si O O O O O O O Si O O O O O O Si O Si O O O Si Si Si Si O O Si Si Si O O O Si O O O O O O Si Si Si O O O O O O Hf O O O Hf O Hf O O Hf Hf O Hf O O O O Hf O Hf Hf O O O O O O O O O O O O O O O O Hf O O Hf Hf O Hf O O O O Hf Hf Hf O Hf Hf Hf Hf O O O O O O Hf O O O O Hf Hf O O Hf In O O Pa O O O O O O In O O O Pa O Pa Pa O O Pa O O O Pa O", "tags": "01000011111001110101001001000010001001101101101111101111101100010011000011211122222122212221112211222121211111121222211212121221121122211211212111111111111111111111111111", "positions_angstrom": [[1.488, 1.186, 7.094], [4.077, 1.104, 10.573], [5.208, 3.607, 6.438], [2.001, 6.512, 8.659], [0.108, 1.765, 7.789], [2.524, 10.424, 6.868], [8.955, 2.92, 11.276], [6.098, 1.145, 14.683], [4.6, 5.264, 10.176], [0.147, 9.626, 19.317], [0.832, 8.304, 17.185], [10.142, 4.735, 8.088], [2.964, 9.984, 8.387], [9.646, 8.45, 10.512], [4.766, 9.228, 9.779], [5.326, 10.02, 12.224], [0.076, 7.246, 5.295], [7.028, 8.586, 10.847], [6.92, 10.474, 6.307], [1.281, 3.75, 13.02], [5.449, 0.636, 6.641], [6.545, 5.991, 6.58], [4.209, 4.948, 11.731], [3.738, 6.014, 6.303], [5.057, 3.62, 8.055], [6.719, 3.769, 9.96], [7.717, 6.801, 5.824], [5.443, 2.107, 5.961], [2.614, 6.814, 5.47], [1.752, 9.341, 5.936], [2.364, 7.216, 10.005], [5.653, 4.68, 9.118], [9.348, 0.839, 7.279], [1.266, 7.563, 7.663], [0.651, 3.205, 19.874], [9.539, 5.99, 7.268], [3.376, 6.123, 7.888], [4.355, 7.782, 11.759], [6.995, 5.766, 12.906], [9.103, 8.836, 6.41], [5.448, 8.828, 11.152], [0.055, 1.711, 9.436], [10.342, 3.314, 7.308], [3.859, 8.375, 18.559], [8.168, 4.148, 10.516], [9.23, 7.217, 6.224], [4.383, 0.817, 12.191], [2.048, 8.291, 16.086], [2.717, 6.82, 16.094], [9.13, 4.567, 9.323], [9.705, 1.484, 10.837], [4.172, 0.146, 9.266], [2.795, 7.356, 11.54], [7.952, 5.351, 11.596], [10.299, 6.485, 12.264], [7.144, 7.275, 13.41], [10.409, 8.057, 11.932], [7.96, 9.428, 8.504], [0.121, 1.104, 12.106], [8.553, 0.361, 10.595], [6.523, 4.466, 6.012], [3.907, 4.44, 5.875], [3.986, 0.092, 6.121], [8.3, 9.318, 10.105], [1.427, 7.761, 6.046], [8.323, 10.082, 7.077], [1.393, 8.678, 14.655], [2.902, 5.856, 12.151], [5.176, 6.732, 6.113], [1.083, 5.178, 8.699], [6.45, 5.825, 8.23], [5.37, 0.556, 8.26], [7.436, 0.882, 20.181], [10.168, 0.421, 15.644], [7.42, 4.157, 22.692], [5.225, 1.687, 13.345], [3.802, 5.228, 16.494], [9.133, 5.388, 20.837], [7.421, 7.938, 24.071], [0.425, 6.691, 22.489], [3.92, 4.163, 22.701], [5.671, 5.274, 22.975], [3.918, 7.941, 24.076], [6.03, 7.962, 20.043], [5.671, 0.03, 22.983], [0.42, 4.162, 22.701], [9.17, 1.392, 24.463], [1.928, 1.727, 15.201], [2.169, 1.397, 24.471], [3.92, 2.693, 24.095], [5.67, 1.394, 24.461], [9.689, 10.036, 17.563], [7.537, 6.725, 20.289], [3.602, 3.232, 19.918], [2.17, 9.089, 24.508], [2.17, 3.842, 24.514], [8.957, 8.64, 16.192], [4.994, 0.788, 15.84], [9.167, 3.837, 24.513], [0.423, 9.416, 22.691], [3.913, 1.444, 22.508], [5.593, 0.068, 20.84], [2.169, 6.647, 24.454], [0.505, 5.67, 18.708], [7.419, 1.439, 22.506], [3.893, 5.559, 18.6], [2.169, 0.631, 20.744], [8.89, 7.191, 18.664], [0.058, 5.832, 15.096], [7.348, 8.457, 15.06], [2.27, 5.698, 20.813], [3.908, 6.692, 22.49], [4.67, 9.659, 17.303], [0.422, 7.939, 24.076], [5.672, 9.085, 24.503], [2.17, 0.035, 22.988], [7.42, 9.412, 22.684], [5.552, 5.623, 15.74], [8.97, 8.037, 21.002], [3.918, 9.416, 22.691], [9.33, 4.145, 19.291], [0.42, 2.692, 24.095], [4.054, 1.31, 20.33], [9.171, 6.642, 24.443], [0.287, 1.141, 20.164], [9.17, 5.273, 22.975], [2.17, 5.279, 22.98], [5.458, 4.122, 19.332], [5.666, 5.517, 20.823], [5.673, 3.839, 24.514], [7.309, 4.923, 18.836], [2.193, 8.316, 20.694], [5.668, 6.645, 24.441], [0.422, 1.444, 22.508], [7.42, 2.69, 24.091], [0.156, 1.316, 18.055], [9.172, 0.235, 20.97], [9.169, 9.082, 24.501], [5.956, 8.529, 16.362], [2.857, 2.806, 13.599], [9.172, 0.029, 22.984], [2.22, 3.706, 17.287], [7.418, 6.686, 22.487], [2.087, 4.434, 19.284], [3.614, 2.144, 16.685], [6.897, 2.442, 15.256], [7.952, 0.052, 18.41], [0.288, 7.663, 20.366], [3.828, 3.426, 11.962], [5.215, 3.624, 17.342], [7.933, 6.305, 16.086], [9.775, 3.184, 14.731], [2.903, 0.802, 12.885], [9.284, 4.128, 17.208], [0.322, 2.579, 16.415], [5.997, 2.368, 19.962], [8.721, 2.414, 19.837], [1.575, 8.366, 12.005], [9.995, 4.663, 13.4], [9.822, 9.085, 13.047], [7.137, 4.344, 16.151], [9.871, 6.598, 16.904], [4.028, 0.862, 18.34], [5.488, 5.33, 12.636], [4.045, 7.302, 20.276], [7.031, 10.351, 14.455], [3.683, 3.773, 15.078], [3.052, 9.524, 16.282], [0.715, -0.005, 13.908], [7.712, 4.764, 13.977]]}, "run_times": ["melt and quench of 2 cells with the learned potential PET-MAD, 64 runs (170 atoms): 4,447 to 6,312 s each on 4 vCPUs (AMD EPYC).", "r²SCAN relaxation, 128 runs (170 atoms): 335 to 3,341 s each on 16 vCPUs (AMD EPYC, Intel Xeon).", "HSE06 single point, 4 runs (170 atoms): 583 to 734 s each on 16 vCPUs (AMD EPYC)."]}